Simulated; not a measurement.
{"title": "A matched pair for the selective deposition of HfO₂: Hf(NEtMe)₄, with BuSH as the inhibitor, on W(110) and on SiO₂", "precursor": "Hf(NEtMe)₄ [tetrakis(ethylmethylamido)hafnium]", "inhibitor": "BuSH [butanethiol]", "co-reactant": "H₂O [water]", "series": ["Selective deposition: each precursor, after BuSH [butanethiol], on two surfaces. The first is bare W(110), and the second is amorphous SiO₂ with 4.1 OH per nm²", "Selective deposition: Hf(NEtMe)₄ [tetrakis(ethylmethylamido)hafnium], after each inhibitor, on two surfaces. The first is bare W(110), and the second is amorphous SiO₂ with 4.1 OH per nm²"], "method": "Plane-wave PAW DFT, on periodic slabs. Learned potentials quenched any glass and proposed the poses and paths, and r²SCAN+rVV10 refined the lowest, so it gives the structures, bond lengths and charges. The other functionals' energies are single points on those structures, with hybrids only where the slab has a gap. A lower pose or path may exist, and only a few sorts of first reaction were searched. On a layer those were up to three sorts at what is left of the surface, and one attack on the inhibitor.", "known_errors": "Such calculations failed our test of whether they predict a measured selectivity. A kinetic rule, which we fixed beforehand, turned their energies into a call of growth on one surface, on the other, or with no selectivity. It was right for 22 of 50 published cases (44%), where always saying “no selectivity” is right for 25. Of the 25 selective cases it got 6 and had 3 backwards, and it called 9 of the other 25 selective. Where all the functionals agreed it was right for 19 of 38. On 24 further cases it got 11, as does that same guess. This tests the slabs, the energies and that rule together, and says nothing of any one energy's accuracy. The simpler comparisons of rates that are given here weren't tested themselves, and neither they nor the methods' agreement should be read as a forecast of whether or where a film grows. Each surface is one small, ideal patch, which is taken to stay as it is. A rate is that of the most reactive site that was found, however scarce, so a face with few such sites can seem as reactive as one with many. Steps, grain boundaries, dirt, later reactions, the precursor's decomposition in the gas and the growth of nuclei are left out, so a ratio of first steps' rates isn't a film's selectivity. This method's transition states missed our check against measurements: r²SCAN+rVV10 put 18 of 19, mostly of small molecules on silicon and metals, lower against the gas than experiments do, and was off by 0.38 eV on average (76% of their mean size, or 3.7 decades in a rate at 250 °C), and rev-vdW-DF2 by 0.30 eV (59%). A second check judged r²SCAN+rVV10's mean errors by pass marks that we fixed beforehand. Its measurements are mostly of small molecules, and its desorptions mostly of weakly bound ones, near 200 K. The 55 free-energy barriers to desorption from metals were 22% off, mostly too high, which passes, but is no better than guessing one value for all (rev-vdW-DF2 was 30% off, mostly too low, and misses). Without Au and Ag r²SCAN+rVV10's error is 32%, which would miss. The 31 on bare oxides and graphite were 18% off, which passes (rev-vdW-DF2 was 29% off, and misses). The 20 prefactors of desorption were 1.5 decades off, mostly too high, which only just passes, but is no better than guessing one value for all. The 16 free-energy barriers to a first reaction on metals were 26% off, mostly too low, which misses (rev-vdW-DF2 was 26% off, mostly too low, and misses). The 14 free-energy barriers to a layer's decomposition on metals were 51% off, mostly too high, which misses, and is no better than guessing one value for all (rev-vdW-DF2 was 50% off, and misses). The worst was four times too high, in a perfect layer that left its fragments no free site, and 3 more layers gave no value. The 10 chances that a precursor reacts at a collision were 4.2 decades off, too high in 8, which misses, and is no better than guessing one value for all (rev-vdW-DF2 was 4.0 decades off, too high in 8, and misses). About half of those references are our estimates from the dose that saturates a face, whereas the calculation is for its best site. The 12 chances that H₂ or CH₄ reacts at a collision with a metal were 1.6 decades off, too high in 12, which passes (rev-vdW-DF2 was 1.0 decades off, too high in 10, and passes). The 43 full layers' densities were 27% off, which misses. On metals the outcome was right for 42 of 43 molecules that react on heating, and 18 of 27 that leave whole, which misses. Another 5 of its slowest cases hadn't ended. No rate was checked for a precursor of Mo, Ru or Hf, on a native oxide, or for any precursor on a layer. The SiO₂ slab isn't in its lowest form. The values here count from the slab as it was prepared, unless they say otherwise.", "definitions": "Energies are electronic ones, in eV, with no zero-point term. A binding energy, a top and a reaction energy count from the surface and the molecule apart, and are negative where they lie lower. A reaction's top is its highest saddle, or what stands in for one, and its products may lie higher still. Its barrier is that top above the whole molecule's bound state, as it's given. No barrier was searched between that state and the gas or a path's start, so the desorption barrier is taken as the binding's size. A reaction's values are those of the site where its path was followed, and its product may lie lower at another. A table of the fastest reaction's rates takes each method's own fastest at each temperature. But on a layer each reaction's way in from the gas was followed too, and gives the top where it's the harder step. A layer's loss counts from the intact layer, with any co-reactant apart. It's that of one of the better-held molecules, so a weaker one may go sooner, and the last ones later. A method that has no value for it is given r²SCAN+rVV10's in the fates. Those and the uptakes are a freshly dosed layer's, before any co-reactant. A star marks what is bound to the surface, and ·H a molecule or ligand that has taken up a hydrogen.", "rates": {"about": "Rates are by transition-state theory, from each named method's energies on r²SCAN+rVV10's structures, with a value for each temperature. The spread is the range of the methods' logarithms. rev-vdW-DF2 and optB88-vdW are close kin, so their agreement shows little. Gases are ideal, with their translation, rigid rotation, symmetry number and spin. Calculated vibrations are r²SCAN+rVV10's harmonic ones, of the whole molecule and of the surface's light atoms that it engages. A small imaginary one counts as real, and any under 50 cm⁻¹ is raised to that. Estimated vibrations come from a rule of ours, which turns a gas's rigid motions into soft vibrations and is fitted to calculated ones, so their prefactors are only typical ones. On 919 calculated states, most of them outside that fit, it misses the free energy's thermal part by 12% on average (about 13-fold in a rate at 280 °C), and by far more with bulky ligands, so it's shifted to match a like calculated state where there is one. For a bulky precursor that is bonded or reacting on an insulator's layer, that shift instead comes from fits of ours to how tightly its structure is held, made on about 4,000 calculated states. With each face left out in turn, they miss those states' thermal part by 5% on average (about threefold in a rate at 250 °C). They're less sure in the most crowded states, and at a top that is no saddle. On a conductor's layer the same fits are used, and are less sure, since they were made on insulators. They're corrected there by half of their mean miss on the clean face, for that precursor or else for others. Every site is taken to cover 0.2 nm², to match the calculated one, to ignore its neighbours and to trap each molecule that strikes it while it's empty. Desorption follows from that by detailed balance. “At once” marks a constant over kT/h, about 10¹³ s⁻¹, where this theory fails and no spread is given. A reaction's rate is how fast an unreacted site is converted for good, if that were its only reaction. A product can fall back until its by-product leaves, or until a further step uses it up, which is assumed to take a second. Only the time that a site spends unreacted is counted, so a rate can exceed that step's. A reaction with no barrier, whose product lies below the bound molecule, is taken straight from the gas, with no wait as that molecule, so its rate is an upper limit. A layer's group that leaves as a molecule counts as lost only once it's in the gas. An H atom that splits off an arriving molecule on a metal is assumed not to return. The rate includes the wait for a molecule, so it can't exceed the collisions, and methods that all reach that limit may still differ on the barrier. Tunnelling, other conformers and a weakly bound molecule's free gliding are left out, so the spread isn't the whole error. These are single steps on an ideal face, and not rates of growth.", "celsius": [150, 250, 350], "pressures_Pa": {"precursor": 10, "inhibitor": 100, "co-reactant": 100}}, "surfaces": {"W(110)": {"is": "bare W(110)", "work_function_eV": {"r²SCAN+rVV10": 4.99}}, "SiO₂": {"is": "amorphous SiO₂ with 4.1 OH per nm²", "note": "This is one patch of 1.5 nm² of one glass, whose sites differ from each other and from other patches'. It has strained small rings, and hollows about 5 Å deep.", "slab's_band_edges_from_the_vacuum_eV": {"r²SCAN+rVV10": {"highest_filled": -8.15, "lowest_empty": -1.93}, "HSE06-D3(BJ)": {"highest_filled": -9.09, "lowest_empty": -1.75}}}}, "precursor_on_the_clean_surfaces": {"W(110)": {"cell": "1.13 nm², 64 atoms before the gas, 3×3 k-points and 510 eV", "doubts": ["Some of these results are doubtful; see the notes after them."], "whole_molecule": {"held_by": "3 bonds between its Hf and the face's W and 3 bonds between its N and the face's W", "shortest_distances_Å": {"its Hf to the face's W": 3.0, "its N to the face's W": 2.31}, "its_most_stretched_bond": "Hf–N, by 7%", "bader_charge_of_the_bound_molecule_e": -0.41, "binding_energy_eV": {"r²SCAN+rVV10": -3.84, "rev-vdW-DF2": -3.23, "optB88-vdW": -3.2, "spread": "0.64 eV (17%)"}, "vibrations": "calculated", "desorption": {"log10_prefactor_per_second_at_250_C": 23.9, "log10_rate_constant_per_second": {"r²SCAN+rVV10": [-21.7, -12.9, -7.0], "rev-vdW-DF2": [-14.5, -7.1, -2.2], "optB88-vdW": [-14.1, -6.8, -1.9], "spread": [7.6, 6.1, 5.1]}}}, "fastest_reaction_by_r²SCAN+rVV10_at_250_C": {"equation": "Hf(NEtMe)₄ → C₁₂H₃₁HfN₄* + H*, by C–H scission", "doubts": ["Some of these results are doubtful; see the notes after them."], "sort": "scission of one of its C–H bonds", "lengths_at_its_top_Å": {"C–H, parting": 1.49}, "bader_charge_of_the_gas's_atoms_at_its_end_e": -1.27, "reaction_energy_eV": {"r²SCAN+rVV10": -4.76, "rev-vdW-DF2": -4.0, "optB88-vdW": -3.85, "spread": "0.91 eV (19%)"}, "vibrations": "calculated", "log10_prefactor_per_second_at_250_C": 12.9, "notes_on_the_results": {"doubts": ["On its path the molecule comes near its periodic image, so the values include that contact."]}}, "other_reactions": [{"equation": "Hf(NEtMe)₄ → Hf(NEtMe)₃* + NEtMe*", "doubts": ["Some of these results are doubtful; see the notes after them."], "r²SCAN+rVV10": {"reaction_energy_eV": -3.97}, "notes_on_the_results": {"doubts": ["At 250 °C its product mostly falls back.", "On its path the molecule comes near its periodic image, so the values include that contact.", "Its reaction energy is that of a lower form of the product, to which no way was calculated."]}}], "notes_on_the_results": {"doubts": ["The bound molecule comes within 2.4 Å of its periodic image, so its energy includes that contact."]}}, "SiO₂": {"whole_molecule": {"held_by": "1 bond between its N and the face's Si, 1 bond between its Hf and the face's O and 1 hydrogen bond between its N and the face's H", "shortest_distances_Å": {"its N to the face's Si": 1.88, "its Hf to the face's O": 2.26, "its N to the face's H": 1.71}, "its_most_stretched_bond": "Hf–N, by 10%", "bader_charge_of_the_bound_molecule_e": 0.15, "binding_energy_eV": {"r²SCAN+rVV10": -1.71, "rev-vdW-DF2": -1.52, "optB88-vdW": -1.96, "HSE06-D3(BJ)": -1.72, "ωB97M-V": -1.78, "spread": "0.44 eV (26%)"}, "vibrations": "calculated", "desorption": {"log10_prefactor_per_second_at_250_C": 22.7, "log10_rate_constant_per_second": {"r²SCAN+rVV10": [4.2, 7.7, 10.1], "rev-vdW-DF2": [6.4, 9.5, 11.6], "optB88-vdW": [1.2, 5.3, 8.1], "HSE06-D3(BJ)": [4.0, 7.6, 10.0], "ωB97M-V": [3.2, 7.0, 9.5], "spread": [5.2, 4.2, 3.5]}}}, "fastest_reaction_by_r²SCAN+rVV10_at_250_C": {"equation": "O–H* + Hf(NEtMe)₄ → O–Hf(NEtMe)₃* + HNEtMe, with further changes of bonds", "doubts": ["Some of these results are doubtful; see the notes after them."], "sort": "exchange of its NEtMe with the face's O–H", "reaction_energy_with_the_by_product_in_the_gas_eV": {"r²SCAN+rVV10": -2.05, "rev-vdW-DF2": -2.0, "optB88-vdW": -2.23, "HSE06-D3(BJ)": -2.17, "ωB97M-V": -2.01, "spread": "0.23 eV (11%)"}, "desorption_barrier_of_the_by_product_eV": {"r²SCAN+rVV10": 1.4, "rev-vdW-DF2": 1.27, "optB88-vdW": 1.49, "HSE06-D3(BJ)": 1.35, "ωB97M-V": 1.51, "spread": "0.24 eV (17%)"}, "vibrations": "calculated", "notes_on_the_results": {"doubts": ["No barrier was found on the path to its product, so its rate is an upper limit.", "Bonds other than its own changed too, and the energies include that."]}}}}, "inhibitor_on_the_clean_surfaces": {"W(110)": {"cell": "1.13 nm², 64 atoms before the gas, 3×3 k-points and 510 eV", "whole_molecule": {"held_by": "2 bonds between its S and the face's W", "shortest_distances_Å": {"its S to the face's W": 2.42}, "bader_charge_of_the_bound_molecule_e": -0.22, "binding_energy_eV": {"r²SCAN+rVV10": -2.16, "rev-vdW-DF2": -1.87, "optB88-vdW": -1.83, "spread": "0.33 eV (15%)"}, "vibrations": "calculated", "desorption": {"log10_prefactor_per_second_at_250_C": 18.3, "log10_rate_constant_per_second": {"r²SCAN+rVV10": [-6.5, -1.8, 1.4], "rev-vdW-DF2": [-3.0, 1.1, 3.8], "optB88-vdW": [-2.5, 1.5, 4.2], "spread": [4.0, 3.3, 2.8]}}}, "fastest_reaction_by_r²SCAN+rVV10_at_250_C": {"equation": "BuSH → SBu* + H*, by S–H scission", "doubts": ["Some of these results are doubtful; see the notes after them."], "sort": "scission of its S–H bond", "bader_charge_of_the_gas's_atoms_at_its_end_e": -1.09, "vibrations": "calculated", "notes_on_the_results": {"doubts": ["No barrier was found on the path to its product, so its rate is an upper limit."]}}, "other_reactions": [{"equation": "BuSH → C₄H₉* + S* + H*, in which further bonds part too", "doubts": ["Some of these results are doubtful; see the notes after them."], "notes_on_the_results": {"doubts": ["Bonds other than its own changed too, and the energies include that.", "A path with a saddle 0.62 eV lower was passed over, for its poorer product or its other stages.", "Its reaction energy is that of a lower form of the product, to which no way was calculated."]}}]}, "SiO₂": {"whole_molecule": {"held_by": "2 hydrogen bonds between its S and the face's H", "shortest_distances_Å": {"its S to the face's H": 2.17}, "bader_charge_of_the_bound_molecule_e": 0.09, "binding_energy_eV": {"r²SCAN+rVV10": -0.94, "rev-vdW-DF2": -0.9, "optB88-vdW": -1.14, "HSE06-D3(BJ)": -1.03, "ωB97M-V": -0.94, "spread": "0.24 eV (26%)"}, "vibrations": "calculated", "desorption": {"log10_prefactor_per_second_at_250_C": 17.4, "log10_rate_constant_per_second": {"r²SCAN+rVV10": [7.6, 9.5, 10.8], "rev-vdW-DF2": [8.1, 9.9, 11.1], "optB88-vdW": [5.2, 7.5, 9.1], "HSE06-D3(BJ)": [6.5, 8.6, 10.0], "ωB97M-V": [7.6, 9.5, 10.8], "spread": [2.9, 2.4, 2.0]}}}, "fastest_reaction_by_r²SCAN+rVV10_at_250_C": {"equation": "OH* + BuSH → SBu* + H₂O", "sort": "condensation of its S–H with the face's O–H group", "lengths_at_its_top_Å": {"S–H, parting": 1.68, "Si–O, parting": 1.74, "H–O, forming": 1.16, "Si–S, forming": 2.47}, "desorption_barrier_of_the_by_product_eV": {"r²SCAN+rVV10": 0.2, "rev-vdW-DF2": 0.06, "optB88-vdW": 0.13, "HSE06-D3(BJ)": 0.06, "ωB97M-V": 0.17, "spread": "0.14 eV (70%)"}, "vibrations": "calculated", "log10_prefactor_per_second_at_250_C": 11.9}, "other_reactions": [{"equation": "BuSH → SBu* + H*, by S–H scission, opening one of the face's Si–O bonds", "notes_on_the_results": {"doubts": ["At 250 °C its product mostly falls back.", "A path with a saddle 0.12 eV lower was passed over, for its poorer product or its other stages."]}}]}}, "inhibitor_layers": {"W(110)": {"form": "a layer of C₄H₉S from BuSH, held by S–W bonds (BuSH → C₄H₉S* + ½ H₂)", "molecules_in_the_cell": 9, "molecules_per_nm2": 6.1, "height_Å": 8.1, "bonds_to_the_face": {"S–W": {"for_each_molecule": 2.9, "mean_Å": 2.48}}, "share_of_the_face_hidden_from_above": 0.99, "widest_opening_from_above_Å": 0.4, "widest_opening_with_one_missing_Å": 3.0, "energy_of_adding_the_first_eV": {"r²SCAN+rVV10": -2.84, "rev-vdW-DF2": -2.58, "optB88-vdW": -2.56, "spread": "0.28 eV (10%)"}, "loss_by_heat": {"equation": "C₄H₉S* → C₄H₉* + S*", "doubts": ["Some of these results are doubtful; see the notes after them."], "vibrations": "calculated and estimated", "notes_on_the_results": {"doubts": ["By r²SCAN+rVV10 at 250 °C its product mostly falls back, so its rate of crossing is an upper limit on its decomposing by this path.", "In C₄H₉S* → C₄H₉* + S* nothing was followed to the gas. Its products were reached by no joined path, and may still lie far above their lowest places. So the molecule may decompose nearly as fast as it crosses that top.", "Its reaction energy is that of a lower form of the product, to which no way was calculated.", "The layer is crowded, in that its weakest molecule gains 0.6 eV less than a lone one in r²SCAN+rVV10. Any one molecule's loss can relieve that, so a fast loss may only thin the layer."]}}, "loss_by_H₂O": {"equation": "C₄H₉S* + H₂O → BuSH + OH*", "doubts": ["Some of these results are doubtful; see the notes after them."], "note": "In r²SCAN+rVV10 its top is crossed far faster than this, and the rate is set by the escape of what leaves.", "vibrations": "calculated", "notes_on_the_results": {"doubts": ["This is of H₂O's binding. The face has rearranged under the bound molecule, in that 1 of its W–S bonds parted. The binding includes that, and no barrier to it was searched for.", "The layer is crowded, in that its weakest molecule gains 0.6 eV less than a lone one in r²SCAN+rVV10. Any one molecule's loss can relieve that, so a fast loss may only thin the layer."]}}}, "SiO₂": {"form": "a layer of C₄H₉S from BuSH, held by S–Si bonds, in place of some of the face's OH (BuSH + OH* → C₄H₉S* + H₂O)", "molecules_in_the_cell": 5, "molecules_per_nm2": 3.4, "height_Å": 3.5, "bonds_to_the_face": {"S–Si": {"for_each_molecule": 1.0, "mean_Å": 2.11}}, "share_of_the_face_hidden_from_above": 0.94, "widest_opening_from_above_Å": 1.6, "widest_opening_with_one_missing_Å": 2.4, "face's_protons_left_in_the_cell": {"O–H": 1}, "energy_of_adding_the_first_eV": {"r²SCAN+rVV10": 0.24, "rev-vdW-DF2": 0.19, "optB88-vdW": 0.06, "HSE06-D3(BJ)": 0.06, "ωB97M-V": 0.2, "spread": "0.18 eV (75%)"}, "notes_on_the_results": {"doubts": ["By r²SCAN+rVV10 this form wouldn't be taken up in 100 s at 100 Pa and then stay for a second, between 100 and 300 °C, so the layer may not form.", "At 200 °C, with the inhibitor at 100 Pa and what it gives off at 0.1 Pa, this layer's free energy is about 1.7 eV a cell above that of the clean face, by r²SCAN+rVV10 and a lone molecule's thermal terms. So it would fill only with more of the inhibitor, or less of that gas."]}}}, "precursor_on_a_full_layer": {"W(110)": {"note": "These take the layer as given, though r²SCAN+rVV10 doesn't show it to stay at 150 or 250 or 350 °C.", "cell": "1.48 nm², with 210 atoms in the slab and its layer, 2×2 k-points and a cutoff of 510 eV", "whole_molecule": {"held_by": "no bond or hydrogen bond, going by distances", "shortest_distances_Å": {"its H to an inhibitor's H": 2.22}, "height_of_its_Hf_above_the_undisturbed_layer's_highest_heavy_atom_Å": 4.6, "bader_charge_of_the_bound_molecule_e": 0.01, "binding_energy_eV": {"r²SCAN+rVV10": -0.59, "rev-vdW-DF2": -0.51, "optB88-vdW": -0.81, "spread": "0.30 eV (51%)"}, "vibrations": "estimated", "desorption": {"log10_rate_constant_per_second": {"r²SCAN+rVV10": ["at once", "at once", "at once"], "rev-vdW-DF2": ["at once", "at once", "at once"], "optB88-vdW": [12.2, "at once", "at once"]}}}}, "SiO₂": "It wasn't calculated, since this layer isn't shown to stay at any of these temperatures, by any of the methods."}, "precursor_on_a_layer_with_one_molecule_missing": {"W(110)": {"note": "These take the layer as given, though r²SCAN+rVV10 doesn't show it to stay at 150 or 250 or 350 °C.", "cell": "1.48 nm², with 196 atoms in the slab and its layer, 2×2 k-points and a cutoff of 510 eV", "whole_molecule": {"held_by": "no bond or hydrogen bond, going by distances", "shortest_distances_Å": {"its H to an inhibitor's H": 2.24}, "height_of_its_Hf_above_the_undisturbed_layer's_highest_heavy_atom_Å": 3.6, "bader_charge_of_the_bound_molecule_e": 0.01, "binding_energy_eV": {"r²SCAN+rVV10": -0.72, "rev-vdW-DF2": -0.62, "optB88-vdW": -0.97, "spread": "0.35 eV (49%)"}, "vibrations": "estimated", "desorption": {"log10_rate_constant_per_second": {"r²SCAN+rVV10": ["at once", "at once", "at once"], "rev-vdW-DF2": ["at once", "at once", "at once"], "optB88-vdW": [10.3, 12.2, "at once"]}}}, "fastest_reaction_by_r²SCAN+rVV10_at_250_C": {"equation": "Hf(NEtMe)₄ → C₁₂H₃₁HfN₄* + H*, by C–H scission", "doubts": ["Its way in between the inhibitors wasn't followed all the way from the gas, and may have a higher point.", "Some of these results are doubtful; see the notes after them."], "sort": "scission of one of its C–H bonds", "lengths_at_its_top_Å": {"C–H, parting": 1.71}, "reaction_energy_eV": {"r²SCAN+rVV10": 1.1, "rev-vdW-DF2": 1.61, "optB88-vdW": 1.12, "spread": "0.51 eV (46%)"}, "vibrations": "estimated", "log10_prefactor_per_second_at_250_C": 10.8, "notes_on_the_results": {"doubts": ["By r²SCAN+rVV10 at 250 °C its H could return within a second, so its rate holds only if that H is carried off.", "The search met a form of the layer that lies 0.20 eV below the one that it was given, and its energies count from that."]}}, "notes_on_the_results": {"doubts": ["The search met a form of the layer that lies 0.20 eV below the one that it was given, and its energies count from that."]}}, "SiO₂": "It wasn't calculated, since this layer isn't shown to stay at any of these temperatures, by any of the methods."}, "comparison": {"about": "These are calculated steps on ideal slabs, and no forecast of whether or where a film grows, even where the methods agree. A rule that we built on such steps called 22 of 50 published cases of selective deposition rightly (44%), where always saying “no selectivity” gets 25. What follows comes from the same states as the rates above. The precursor's uptake is how often an empty site gains it for at least a second. Where the bound molecule stays that long, every collision is assumed to count, less any that a calculated saddle before that state turns back. Otherwise it's the collisions times the chance of its likeliest reaction that leaves its central atom there. It has a range where a product can fall back or carry that atom off, or where the whole molecule, if it ignored its neighbours, would fill most sites but leaves within a second, as the further step that uses that state up takes a second or no time. Where r²SCAN+rVV10 has a by-product leave within that second, its calculated exit is the further step, and gives no range. By our own criterion the inhibitor stays where a lone molecule takes the layer's form within 100 s at 100 Pa, and then can't return to the gas within a second. A form that loses an H to a metal, or an acidic one to a bare metallic nitride's N or a metal's adsorbed O (whose hop to the metal is assumed), stays instead unless it's over 0.2 eV uphill in free energy, with that H adsorbed or gone as H₂ at 0.1 Pa, and always where we lack the H's energy. The layer is then taken to be complete, unless heat removes one of its molecules, or takes one over the top of a scission on a metal (other than a β hydrogen's), within a second, which may only thin it, and the precursor then has no rate. Nor has it where a form that wouldn't last crosses such a top, or loses one of two fragments other than H, sooner than it returns to the gas. Otherwise, where no form stays the surface is taken to be clean, though a few molecules may still break there, and where only another form does, whose layer wasn't calculated, the precursor has no rate. A layer is full by our own cut-off on what a further molecule gains, and a missing molecule's site is as it was before the inhibitor came. Further bonds, cross-links and reactions of a molecule's leftover ligands are left out, and only a few sorts of loss were searched. A form that has given off a by-product is assumed not to return, though on a hydroxylated oxide it might, by taking a neighbouring OH's proton.", "the_inhibitor's_fate": {"W(110)": {"r²SCAN+rVV10": ["thins or decomposes", "thins or decomposes", "thins or decomposes"], "rev-vdW-DF2": ["thins or decomposes", "thins or decomposes", "thins or decomposes"], "optB88-vdW": ["thins or decomposes", "thins or decomposes", "thins or decomposes"]}, "SiO₂": {"r²SCAN+rVV10": ["reacts too slowly to stay", "reacts too slowly to stay", "reacts too slowly to stay"], "rev-vdW-DF2": ["reacts too slowly to stay", "reacts too slowly to stay", "reacts too slowly to stay"], "optB88-vdW": ["reacts too slowly to stay", "reacts too slowly to stay", "reacts too slowly to stay"], "HSE06-D3(BJ)": ["reacts too slowly to stay", "reacts too slowly to stay", "reacts too slowly to stay"], "ωB97M-V": ["reacts too slowly to stay", "reacts too slowly to stay", "reacts too slowly to stay"]}}, "log10_of_the_precursor's_uptake_on_W(110)_over_that_on_SiO₂": {"without the inhibitor": {"r²SCAN+rVV10": [0.0, 0.0, 0.0], "rev-vdW-DF2": [0.0, 0.0, 0.0], "optB88-vdW": [0.0, 0.0, 0.0], "spread": [0.0, 0.0, 0.0]}}, "at_250_C": {"without the inhibitor": "By r²SCAN+rVV10, on W(110) the precursor binds by 3.8 eV and stays, and is assumed to be taken up at every collision, which is an upper limit, as any barrier on its way in is left out. On SiO₂ the precursor is taken up by reacting (O–H* + Hf(NEtMe)₄ → O–Hf(NEtMe)₃* + HNEtMe, with further changes of bonds), at about 10^4 s⁻¹. On SiO₂ DFT didn't search for a barrier on the way to that path's start, so the rate may be too high. Its calculated uptake is within tenfold on the two by all 3 methods. It's over 1 s⁻¹ on both by all 3 methods."}}, "run_times": {"about": "Measured hours of all the calculations that this pair draws on, most of which other records share. A card is a GPU.", "programs": ["dft", "dft", "PET-MAD-S 1.6.0", "dft-python", "simple-dftd3 1.7"], "r²SCAN+rVV10": {"core_hours": 1932.88}, "rev-vdW-DF2": {"core_hours": 216.18}, "optB88-vdW": {"core_hours": 236.61}, "HSE06-D3(BJ)": {"core_hours": 1.18, "card_hours": 0.1}, "ωB97M-V": {"core_hours": 5.62, "card_hours": 0.18}, "searches, and other runs": {"core_hours": 691.41, "card_hours": 0.21}}}